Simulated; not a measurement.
{"material": "amorphous SiO₂/largely crystalline HfO₂ with an oxide layer of 50% Ag and 50% Tl", "family": "dipole layers between amorphous silica and largely crystalline hafnia", "design": {"dopant": "Ag", "codopant": "Tl", "share": 50}, "added_cations_1e14_per_cm2": {"Ag": 3.63, "Tl": 3.63}, "method": "Learned potentials made this structure. NEP89 quenched the two films, and PET-MAD relaxed them, and then, with every mass set to 25 u, melted the middle of the stack at 5000 K, held it at 3200 K for 4.5 ps, cooled it to 1400 K in 9 ps and then to 100 K, and relaxed it. r²SCAN at 500 eV (PAW, Γ point, dipole correction) then relaxed it for up to 12 steps, towards 0.12 eV/Å. Atoms tagged 0 stayed where the potentials put them, and those tagged 2 moved as one body. The undoped stacks' and crystalline oxides' values were calculated beforehand in the DFT code, with the same PAW files. A threshold shift is the vacuum step of a blank, which is the same stack with a layer of HfO₂, less this stack's.", "check_against_measurements": "This method missed its check: for six elements, differences between mean shifts were 0.32 V off, where 0.25 was allowed and predicting no change gives 0.44. That supports a large change's direction, and not its size. The other quantities are unchecked. No measured shift was compared for Ag. No measured shift was compared for Tl.", "limits": "There is no silicon channel, gate metal or fixed charge, and the layer was put at the interface by hand. The potentials have no explicit long-range electrostatics. PET-MAD's energies favour large dipoles more than r²SCAN's do, so it probably exaggerates differences between layers. The slab's free faces can set its gap. The melt's height is fixed by an assumed volume for each oxide, which the added thickness mostly repeats.", "note": "This is one small glass. Its step scatters from glass to glass by 0.6 to 1.2 V, depending on the layer, so only the mean of many is a prediction. A state's shares are as the DFT code divides it among the atoms, and another division would give other shares.", "zero_of_the_shifts": "The blank only adds HfO₂ to HfO₂, which should shift nothing, yet its vacuum step lies 0.26 ± 0.05 V from that of the stack with no layer, for an unknown cause. So the zero of these shifts is unsure by about that much, and those from the blank were mostly more negative than the measured ones.", "threshold_shift_of_all_cells_V": {"mean": -0.949, "standard_error": 0.081, "cells": 123, "mean_from_the_stack_with_no_layer": -0.672}, "r2SCAN": {"vacuum_step_hafnia_less_silica_eV": 0.38, "slab_gap_eV": 2.0, "highest_filled_state_shares": {"Si": 0.01, "O": 0.52, "Hf": 0.01, "Tl": 0.28, "Ag": 0.17}, "lowest_empty_state_shares": {"Si": 0.06, "O": 0.42, "Hf": 0.0, "Tl": 0.04, "Ag": 0.48}, "threshold_shift_V": -1.341, "largest_force_left_eV_per_angstrom": 0.112, "dopants": {"Ag": {"effective_coordination_number": 2.89, "oxygen_bond_angstrom": 2.31, "share_of_its_oxygens_on_Si": 0.8, "share_of_its_oxygens_on_Hf": 0.2}, "Tl": {"effective_coordination_number": 3.05, "oxygen_bond_angstrom": 2.576, "share_of_its_oxygens_on_Si": 0.46, "share_of_its_oxygens_on_Hf": 0.69}}, "Si_O_Si_bridges": 45, "oxygens_on_one_Si": 6, "O_O_bonds": 0}, "structure_from_the_learned_potentials": {"cell_angstrom": [10.5, 10.5, 29.0], "elements": "Si O Si O O Si Si O Si O O O O Si O Si O O O O Si O Si O O Si Si Si O O O O Si O O Si O O O Si O O O Si O Si O O O O O O O Si Si O O O O O O O Si Si Si O Si O O Si O O Hf Hf Hf Hf Hf O O O Hf Hf O Hf Hf O O O O O O Hf O O O O O O Hf Hf O Hf O O O O O O Hf O O O Hf O Hf O Hf Hf O O O O O Hf O Hf O O O O O Hf Hf O Hf Hf O O O O O O O O Tl Ag Ag O O O Ag O Tl Ag Tl Tl", "tags": "111100101001000000000101111000010101001010100010101100110001111111110011222122222111221121121212111112121112121222121121221212121221122121112122111111111111", "positions_angstrom": [[7.208, 4.798, 9.202], [4.315, 3.848, 11.88], [1.35, 1.475, 11.6], [2.228, 4.685, 15.838], [0.617, 8.298, 5.897], [5.634, 7.336, 8.577], [5.724, 4.628, 11.703], [6.863, 6.361, 9.027], [2.287, 6.066, 14.962], [8.092, 10.269, 7.973], [0.619, 5.64, 6.032], [4.898, 7.885, 9.875], [3.835, 1.949, 5.406], [0.667, 4.243, 6.863], [4.625, 6.351, 7.751], [8.202, 0.136, 6.379], [4.425, 3.103, 7.648], [7.179, 9.641, 5.567], [0.771, 4.534, 8.461], [8.822, 2.155, 8.607], [4.677, 1.736, 8.486], [5.98, 4.295, 10.115], [8.435, 2.931, 7.24], [2.402, 8.853, 9.939], [7.212, 4.24, 12.378], [4.538, 7.08, 13.143], [3.259, 3.516, 10.628], [1.352, 7.004, 6.493], [7.817, 1.752, 6.256], [5.42, 7.312, 5.405], [9.778, 3.491, 6.54], [1.88, 3.014, 11.325], [3.579, 0.453, 6.05], [10.082, 4.172, 12.272], [2.006, 3.444, 6.43], [3.813, 8.733, 10.777], [9.753, 10.49, 5.898], [1.272, 7.04, 8.126], [3.514, 7.801, 12.087], [5.799, 8.831, 5.971], [4.527, 10.102, 11.174], [2.869, 7.014, 5.944], [2.028, 0.818, 12.866], [7.788, 0.97, 9.022], [6.238, 1.427, 8.81], [0.658, 9.84, 6.394], [8.528, 4.75, 10.155], [2.009, 0.063, 5.84], [0.837, 6.111, 10.773], [0.725, 9.852, 8.004], [8.082, 0.52, 10.516], [8.626, 9.579, 12.536], [3.978, 0.544, 7.628], [3.627, 3.347, 6.252], [0.293, 5.698, 12.296], [10.274, 9.466, 10.436], [5.976, 8.555, 7.564], [4.214, 4.76, 5.653], [7.401, 4.099, 7.763], [3.682, 6.086, 14.087], [1.124, 6.008, 13.628], [3.918, 2.245, 9.848], [8.634, 4.761, 11.788], [1.504, 5.72, 9.302], [9.346, 10.472, 11.42], [5.553, 6.144, 12.218], [1.161, 9.839, 9.569], [9.169, 6.314, 12.24], [4.566, 9.791, 5.489], [4.319, 6.324, 6.149], [1.555, 0.797, 10.107], [2.895, 4.925, 9.79], [6.808, 4.394, 22.063], [9.395, 2.641, 23.162], [4.145, 9.643, 23.154], [2.526, 4.448, 18.124], [9.397, 9.641, 23.159], [8.248, 0.894, 23.587], [5.398, 6.142, 21.578], [2.677, 6.143, 21.774], [1.561, 4.394, 22.066], [5.086, 6.149, 19.403], [6.521, 6.145, 17.973], [10.426, 2.639, 19.456], [9.394, 6.14, 23.161], [5.439, 4.397, 23.538], [1.226, 2.698, 17.917], [1.22, 6.121, 18.001], [0.188, 7.896, 23.528], [3.738, 6.128, 17.841], [4.003, 4.38, 19.624], [1.561, 7.894, 22.058], [9.258, 0.891, 19.748], [8.247, 4.394, 23.59], [4.021, 0.873, 19.49], [0.188, 4.389, 23.535], [1.264, 9.608, 17.906], [1.279, 0.897, 19.836], [2.489, 7.82, 18.043], [2.5, 0.87, 17.998], [1.302, 4.377, 19.89], [6.81, 7.889, 22.059], [9.256, 7.901, 19.757], [2.674, 2.646, 21.778], [6.539, 0.886, 19.919], [5.443, 8.14, 13.963], [8.977, 2.638, 17.895], [0.15, 2.636, 21.58], [5.093, 2.642, 19.384], [7.929, 6.14, 21.768], [6.531, 7.905, 19.917], [5.395, 2.652, 21.578], [6.811, 0.894, 22.06], [2.674, 9.645, 21.766], [10.443, 9.641, 19.432], [5.437, 0.895, 23.526], [7.818, 0.89, 18.366], [5.095, 9.628, 19.372], [8.248, 7.887, 23.587], [1.293, 7.896, 19.858], [7.924, 2.646, 21.773], [2.998, 7.898, 23.585], [9.257, 4.379, 19.752], [4.145, 2.645, 23.164], [3.783, 9.58, 17.651], [1.559, 0.894, 22.06], [6.525, 9.64, 17.926], [2.998, 0.892, 23.585], [8.959, 6.14, 17.926], [0.147, 9.645, 21.574], [5.438, 7.894, 23.531], [7.819, 7.886, 18.364], [7.804, 4.4, 18.367], [2.997, 4.397, 23.595], [4.146, 6.144, 23.164], [10.4, 6.142, 19.471], [5.397, 9.64, 21.571], [3.985, 7.914, 19.57], [8.977, 9.644, 17.905], [6.536, 4.387, 19.923], [0.154, 6.139, 21.581], [3.752, 2.711, 17.732], [0.188, 0.889, 23.534], [7.921, 9.641, 21.777], [0.379, 2.792, 15.543], [8.659, 7.739, 10.371], [6.459, 9.735, 12.052], [2.314, 1.012, 16.01], [2.183, 7.43, 15.836], [6.524, 2.64, 17.953], [4.585, 9.049, 15.715], [10.213, 1.271, 11.83], [4.06, 2.438, 15.318], [4.168, 0.533, 13.227], [1.031, 9.84, 14.846], [8.05, 8.07, 14.415]]}, "structure_after_r2SCAN": {"cell_angstrom": [10.5, 10.5, 29.0], "elements": "Si O Si O O Si Si O Si O O O O Si O Si O O O O Si O Si O O Si Si Si O O O O Si O O Si O O O Si O O O Si O Si O O O O O O O Si Si O O O O O O O Si Si Si O Si O O Si O O Hf Hf Hf Hf Hf O O O Hf Hf O Hf Hf O O O O O O Hf O O O O O O Hf Hf O Hf O O O O O O Hf O O O Hf O Hf O Hf Hf O O O O O Hf O Hf O O O O O Hf Hf O Hf Hf O O O O O O O O Tl Ag Ag O O O Ag O Tl Ag Tl Tl", "tags": "111100101001000000000101111000010101001010100010101100110001111111110011222122222111221121121212111112121112121222121121221212121221122121112122111111111111", "positions_angstrom": [[7.157, 4.788, 9.185], [4.272, 3.83, 11.856], [1.33, 1.471, 11.462], [1.988, 4.664, 15.387], [0.617, 8.298, 5.897], [5.634, 7.336, 8.577], [5.67, 4.605, 11.641], [6.863, 6.361, 9.027], [2.169, 6.088, 14.63], [8.092, 10.269, 7.973], [0.619, 5.64, 6.032], [4.876, 7.903, 9.838], [3.835, 1.949, 5.406], [0.667, 4.243, 6.863], [4.625, 6.351, 7.751], [8.202, 0.136, 6.379], [4.425, 3.103, 7.648], [7.179, 9.641, 5.567], [0.771, 4.534, 8.461], [8.822, 2.155, 8.607], [4.677, 1.736, 8.486], [5.91, 4.271, 10.052], [8.435, 2.931, 7.24], [2.436, 8.99, 9.896], [7.133, 4.177, 12.338], [4.544, 7.094, 13.01], [3.22, 3.523, 10.606], [1.352, 7.004, 6.493], [7.817, 1.752, 6.256], [5.42, 7.312, 5.405], [9.778, 3.491, 6.54], [1.851, 3.024, 11.321], [3.579, 0.453, 6.05], [10.026, 4.168, 12.158], [2.006, 3.444, 6.43], [3.841, 8.831, 10.723], [9.753, 10.49, 5.898], [1.272, 7.04, 8.126], [3.522, 7.9, 12.02], [5.799, 8.831, 5.971], [4.646, 10.166, 11.047], [2.869, 7.014, 5.944], [2.11, 0.586, 12.497], [7.788, 0.97, 9.022], [6.238, 1.427, 8.81], [0.658, 9.84, 6.394], [8.463, 4.667, 10.121], [2.009, 0.063, 5.84], [0.726, 6.158, 10.64], [0.725, 9.852, 8.004], [8.083, 0.521, 10.514], [8.66, 9.562, 12.508], [3.978, 0.544, 7.628], [3.627, 3.347, 6.252], [0.173, 5.714, 12.11], [10.3, 9.489, 10.439], [5.976, 8.555, 7.564], [4.214, 4.76, 5.653], [7.401, 4.099, 7.763], [3.651, 6.096, 13.911], [1.075, 6.101, 13.333], [3.878, 2.246, 9.827], [8.546, 4.708, 11.742], [1.489, 5.74, 9.264], [9.367, 10.478, 11.397], [5.52, 6.143, 12.059], [1.142, 9.899, 9.554], [9.046, 6.279, 12.146], [4.566, 9.791, 5.489], [4.319, 6.324, 6.149], [1.421, 0.938, 9.909], [2.866, 4.947, 9.793], [6.248, 4.412, 21.427], [8.835, 2.658, 22.526], [3.585, 9.661, 22.518], [2.019, 4.467, 17.578], [8.837, 9.658, 22.523], [7.688, 0.912, 22.951], [4.838, 6.159, 20.942], [2.117, 6.16, 21.138], [1.001, 4.412, 21.43], [4.578, 6.163, 18.806], [6.002, 6.162, 17.35], [9.873, 2.661, 18.823], [8.834, 6.157, 22.525], [4.879, 4.414, 22.902], [0.72, 2.718, 17.333], [0.711, 6.145, 17.376], [-0.372, 7.913, 22.892], [3.234, 6.149, 17.303], [3.476, 4.391, 19.06], [1.001, 7.912, 21.422], [8.708, 0.898, 19.088], [7.687, 4.412, 22.954], [3.481, 0.904, 18.927], [-0.372, 4.407, 22.899], [0.742, 9.63, 17.283], [0.719, 0.907, 19.212], [2.004, 7.859, 17.507], [1.976, 0.884, 17.461], [0.73, 4.407, 19.271], [6.25, 7.906, 21.423], [8.708, 7.92, 19.106], [2.114, 2.663, 21.142], [6.006, 0.907, 19.269], [5.519, 8.101, 13.801], [8.457, 2.651, 17.238], [-0.41, 2.654, 20.944], [4.589, 2.665, 18.793], [7.369, 6.157, 21.132], [5.991, 7.927, 19.28], [4.835, 2.669, 20.942], [6.251, 0.911, 21.424], [2.114, 9.662, 21.13], [9.896, 9.653, 18.789], [4.877, 0.913, 22.89], [7.287, 0.911, 17.711], [4.572, 9.664, 18.784], [7.688, 7.904, 22.951], [0.732, 7.918, 19.237], [7.364, 2.663, 21.137], [2.438, 7.915, 22.949], [8.703, 4.401, 19.094], [3.585, 2.663, 22.528], [3.261, 9.632, 17.095], [0.999, 0.911, 21.424], [5.99, 9.659, 17.295], [2.438, 0.91, 22.949], [8.443, 6.161, 17.256], [-0.413, 9.662, 20.938], [4.878, 7.912, 22.895], [7.275, 7.893, 17.737], [7.275, 4.415, 17.712], [2.437, 4.414, 22.959], [3.586, 6.162, 22.528], [9.866, 6.158, 18.825], [4.837, 9.657, 20.935], [3.466, 7.95, 19.001], [8.45, 9.651, 17.221], [6.004, 4.394, 19.271], [-0.406, 6.156, 20.945], [3.252, 2.729, 17.183], [-0.372, 0.906, 22.898], [7.361, 9.658, 21.141], [-0.005, 2.733, 14.961], [8.185, 7.907, 10.682], [6.457, 9.638, 12.17], [1.874, 1.096, 15.458], [1.95, 7.494, 15.391], [5.99, 2.651, 17.301], [4.419, 9.198, 15.296], [10.214, 1.291, 11.821], [3.78, 2.482, 14.979], [4.265, 0.734, 12.99], [0.918, 9.753, 14.324], [8.352, 8.068, 14.51]]}, "run_times": ["melt and quench of 2 cells with the learned potential PET-MAD, 64 runs (156 atoms): 1,989 to 6,281 s each on 4 vCPUs (AMD EPYC, Intel Xeon).", "r²SCAN relaxation, 124 runs (156 atoms): 122 to 889 s each on 16 vCPUs (AMD EPYC, Intel Xeon).", "HSE06 single point, 4 runs (156 atoms): 450 to 810 s each on 16 vCPUs (AMD EPYC, Intel Xeon)."]}